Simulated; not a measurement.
{"formula": "C18H18ClN3O4", "space_group": "P1", "property": "effective masses", "method": {"name": "r²SCAN+rVV10 without spin–orbit coupling or phonons, as the bare bands' conductivity masses, averaged over each edge's carriers at 300 K", "program": "The DFT code and BoltzTraP2 26.3.1"}, "notes": ["A carrier's mass is the harmonic mean over directions.", "The distance to the next band is the least at one k-point, among the states within 0.1 eV of the edge.", "A density-of-states mass gives the effective density of states at 300 K, and can lie under the conductivity mass where a band isn't parabolic.", "Values are capped at 50 mₑ. A heavier mass is only rough, and the interpolation's noise can make it far too light.", "Coordinates of k are in the reciprocal axes of the conventional cell.", "The remaining notes are on the crystal's structure and ground state.", "In a crystal of molecules, the gap in r²SCAN+rVV10 was typically 35 to 45% narrower than by G₀W₀ in our tests."], "values": {"electron_mass_mₑ": 9.2, "electron_masses_by_direction_mₑ": {"at 2° from a": 3.4, "at 6° from b": 37, "normal to the ab plane": "over 50"}, "electron_density_of_states_mass_mₑ": 7.6, "effective_density_of_conduction_states_at_300_K_per_cm3": 5.3e+20, "conduction_bottom_at": "zone-boundary point k = (0, 0.5, −0.5)", "distance_to_the_next_conduction_band_eV": 0.81, "hole_mass_mₑ": 17, "hole_masses_by_direction_mₑ": {"at 2° from a": 6.3, "at 6° from b": "over 50", "normal to the ab plane": "over 50"}, "hole_density_of_states_mass_mₑ": 12, "effective_density_of_valence_states_at_300_K_per_cm3": 1.1e+21, "valence_top_at": "near k = (−0.48, 0.29, 0.1)", "distance_to_the_next_valence_band_eV": 0.08}, "structure": {"cell": {"a": 4.649, "b": 5.452, "c": 16.868, "alpha": 97.55, "beta": 96.84, "gamma": 94.16}, "sites": [["C", "1a", 0, 0, 0], ["C", "1a", -0.0222, 0.6436, 0.8008], ["C", "1a", 0.0056, 0.9517, 0.705], ["C", "1a", 0.0605, 0.7031, 0.4257], ["C", "1a", 0.1195, 0.344, 0.2967], ["C", "1a", 0.2461, 0.7533, 0.3701], ["C", "1a", 0.2772, 0.5749, 0.3051], ["C", "1a", 0.4797, 0.6447, 0.2475], ["C", "1a", 0.5267, 0.7057, 0.6052], ["C", "1a", 0.6295, 0.6159, 0.6753], ["C", "1a", 0.6626, 0.9213, 0.5854], ["C", "1a", 0.7126, 0.4667, 0.1417], ["C", "1a", 0.7546, 0.3676, 0.9598], ["C", "1a", 0.871, 0.7372, 0.7268], ["C", "1a", 0.9034, 0.4717, 0.4174], ["C", "1a", 0.9204, 0.2615, 0.0296], ["C", "1a", 0.9032, 0.0448, 0.6352], ["C", "1a", 0.9334, 0.2938, 0.3527], ["H", "1a", 0.0097, 0.214, 0.621], ["H", "1a", 0.0368, 0.8447, 0.4754], ["H", "1a", 0.1011, 0.0071, 0.9451], ["H", "1a", 0.1221, 0.3788, 0.0512], ["H", "1a", 0.0876, 0.8221, 0.0916], ["H", "1a", 0.144, 0.4423, 0.9166], ["H", "1a", 0.1381, 0.2045, 0.246], ["H", "1a", 0.2112, 0.6702, 0.8218], ["H", "1a", 0.3659, 0.9349, 0.3765], ["H", "1a", 0.4009, 0.7956, 0.2164], ["H", "1a", 0.3399, 0.6092, 0.566], ["H", "1a", 0.5264, 0.4488, 0.6917], ["H", "1a", 0.5815, 0.1161, 0.0889], ["H", "1a", 0.5817, 0.9933, 0.5308], ["H", "1a", 0.6956, 0.7085, 0.2798], ["H", "1a", 0.7547, 0.434, 0.4601], ["H", "1a", 0.7992, 0.8751, 0.9853], ["H", "1a", 0.8101, 0.1141, 0.3448], ["O", "1a", 0.1998, 0.911, 0.0569], ["O", "1a", 0.4908, 0.3787, 0.9547], ["O", "1a", 0.504, 0.4338, 0.1892], ["O", "1a", 0.8542, 0.6672, 0.1441], ["N", "1a", 0.7462, 0.2543, 0.0946], ["N", "1a", 0.7975, 0.5333, 0.8395], ["N", "1a", 0.9215, 0.4428, 0.9056], ["Cl", "1a", 0.2972, 0.1145, 0.7683]], "relaxed_in": "r²SCAN+rVV10", "starting_structure": "a measured one from the Crystallography Open Database"}, "ground_state": {"method": "r²SCAN+rVV10", "program": "dft", "energy_above_hull_meV_per_atom": 248, "magnetic_order": "none"}, "notes_on_the_results": {"notes": ["Electrons, whose edge lies at the zone-boundary point k = (0, 0.5, −0.5): 3.35 mₑ at 2° from a, 37.2 at 6° from b and 1900 normal to the ab plane, with a harmonic mean of 9.21. Their density-of-states mass, with all bands and valleys, is 7.65 mₑ. At the edge's own wavevector, the next band lies 0.82 eV higher. Among the states within 0.1 eV of the edge, that vertical distance falls to about 0.81 eV.", "Holes, whose edge lies at a point near k = (−0.48, 0.29, 0.1): 6.33 mₑ at 2° from a, 64 at 6° from b and 10000 normal to the ab plane, with a harmonic mean of 17.3. Their density-of-states mass, with all bands and valleys, is 12.4 mₑ. At the edge's own wavevector, the next band lies 0.11 eV lower. Among the states within 0.1 eV of the edge, that vertical distance falls to about 0.08 eV."], "on_the_method": {"known_error": "We have no test on crystals of molecules or on bands as narrow as its electrons' and holes', whose masses depend strongly on the functional, and whose real carriers often hop as small polarons."}}, "run_times": {"this_property": ["r²SCAN+rVV10 single point with band energies, 6 runs (44 atoms, 30 k-points): from 10 s (bands at 1 k-point) to 67 s (bands at 280 k-points) on 16 vCPUs, summing to 3.8 min.", "BoltzTraP2, band interpolation and Boltzmann transport (44 atoms, 5 bands, 450 irreducible k-points): 4 s on 4 vCPUs (AMD EPYC).", "Together these used 61 vCPU-minutes."]}}